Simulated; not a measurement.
{"formula": "YRuSb2", "space_group": "P4/nmm", "property": "Bader charges", "method": {"name": "r²SCAN, with Bader's analysis of the density", "program": "our DFT code", "known_error": "In our tests on over 100 crystals, our DFT code's and VASP's mean charges of an element differed by 0.01 e in the median, and by about 0.3 e at most, in perchlorates, where our DFT code's match a calculation with all the electrons."}, "notes": ["Sites are numbered by element in the order of the structure's list, and are given only where an element's atoms differ by 0.05 e or more.", "A Bader charge is not an oxidation state: in a salt it's usually smaller, and in an alloy it also counts how the atoms share the space.", "Our own script averages the atoms' charges, and gives any maximum of the density on a bond between two like atoms of a non-metal or metalloid to those atoms.", "Electrons between the atoms, as in an electride, count as an atom's unless the density has a maximum there.", "The values leave out spin–orbit coupling."], "values": {"mean_charges_e": {"Y": 1.72, "Ru": -0.75, "Sb": -0.49}, "charges_of_unlike_sites_e": {"Sb1": -0.66, "Sb2": -0.31}, "mean_basin_volumes_Å3": {"Y": 15.9, "Ru": 19.6, "Sb": 28.3}}, "structure": {"origin_choice": 2, "cell": {"a": 4.384, "c": 9.589}, "sites": [["Y", "2c", 0.25, 0.25, 0.244], ["Ru", "2a", 0.75, 0.25, 0], ["Sb", "2b", 0.75, 0.25, 0.5], ["Sb", "2c", 0.25, 0.25, 0.8515]], "relaxed_in": "r²SCAN", "starting_structure": "a calculated one from the Alexandria database"}, "ground_state": {"method": "r²SCAN", "program": "our DFT code", "energy_above_hull_meV_per_atom": 83, "magnetic_order": "none"}, "run_times": {"this_property": ["Our DFT code, r²SCAN single point with Bader charges (8 atoms, 486 k-points): 19 s on 4 vCPUs (AMD EPYC)."]}}